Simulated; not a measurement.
{"material": "amorphous TiO₂", "defect": "interstitial Ti", "method": "These results are calculated by density functional theory, in the hybrid HSE06 unless a key names another functional. The film is modelled by 6 periodic cells, with no surface, which were chosen from 8 for a low energy and a wide gap. First the learned potential PET-MAD-S 1.6 quenched them from the melt at about 50 K/ps, with springs to keep hot anions from pairing. r²SCAN then aged each by keeping whichever of over 100 local disturbances lowered it, and r²SCAN+rVV10 relaxed it to zero stress. Plain r²SCAN then relaxed its atoms once more. Each site is a random hollow of a cell. The film only relaxes about the defect, and isn't melted or annealed with it. The search can move the defect by a bond or more, and to another place at each charge. Our plane-wave PAW DFT code relaxed each charge at fixed volume and spin, first in r²SCAN (500 eV) from distorted starts and from the neighbouring charges' structures, and then in HSE06 (450 eV) from the best of those, at Γ. Spin–orbit coupling and zero-point motion are left out. Charged cells have Kumagai and Oba's correction, and vertical levels that of Gake et al., both in our own code, with the film's dielectric constants from perturbation theory in r²SCAN, at Γ in one to three of its cells.", "known_error": "In our tests, mostly on vacancies, H and main-group guests in oxides and nitrides, a site's thermodynamic level in HSE06 moved by 0.05 eV in VASP at the same structures (root mean square), by 0.2 in a cell four times as large, and by 0.2 with 60% more starts, which moved a mean of six sites by 0.1. Most hardly moved, and a few by 1 eV or more. Those starts moved HSE06's vertical levels by 0.4 eV, and formation energies in both HSE06 and r²SCAN by 0.2, apart from two sites in Si₃N₄. Where we compared them, HSE06's gaps of such cells lay from about 1.5 eV under measured ones (SiO₂ and AlN) to about 1 over (Nb₂O₅), so whether a level near an edge is in a real film's gap isn't settled.", "check_against_measurements": "In HSE06, eleven vertical levels in amorphous oxides were 0.9 eV from measured absorption, photoemission and detrapping energies (root mean square), which misses our bar of 0.6, though an absorption also has the attraction that these leave out. The error in a change was 1.2 eV, against 2.1 for predicting none. HSE06's thermodynamic levels in two silicate glasses failed against redox potentials in melts: under 80% of pairs were in order, and changes were worse than predicting none. A melt compensates each charge and these cells don't, and the errors follow the defect's charge, by about 1 eV for each unit.", "warnings": [], "definitions": "A level is the Fermi level at which two relaxed charges are equal in energy, whatever barrier lies between them. A vertical level keeps the atoms of its first charge, and has no attraction between electron and hole. Each method's edges are its own highest filled and lowest empty levels of the same cell with nothing added. They can be tail states, and they and the film's own traps can lie on the miscoordinated atoms that a fast quench leaves. U is the level at which a charge gains an electron less that at which it loses one. It is given only at sites where every carrier is on or beside the defect, so its mean needn't be the difference of the mean levels. A carrier counts as spread if under about half of it lies in a sphere of 15 atoms' volume. So small a cell can't hold a shallow, hydrogen-like state. A state with no unpaired electron is spin-restricted. Each method has its own state of each charge, which is the lowest that it found, except that one with a spread carrier has to be 0.7 eV lower to count, and one with a carrier trapped elsewhere 0.5 eV. Charges that weren't tried can be lower, as the film itself can trap further carriers. A bond is any contact within 0.45 Å of the covalent radii's sum that no third atom bridges at over 80°. Formation energies have the Fermi level at the method's own valence edge, and exchange atoms with ω-Ti. They leave out what the glass itself gained, where undoing the defect shows a gain. An atom's spin or share is that in its Voronoi cell.", "charges_tried": ["+4", "+3", "+2", "+1", "0"], "site": "3 of 6", "place_angstrom": [1.81, 7.04, 10.34], "the_host_cells_atoms_by_number_of_bonds_in_r2scan": {"O": {"2": 15, "3": 51, "4": 6}, "Ti": {"5": 11, "6": 23, "7": 2}}, "structure_before_relaxing_made_from_the_r2scan_host": {"lattice_angstrom": [[10.487, 0.106, 0.014], [0.114, 10.981, 0.241], [0.017, 0.239, 10.713]], "positions_angstrom": {"O1": [6.76, 10.45, 10.22], "O2": [5.53, 4.83, 2.28], "O3": [4.77, 5.55, 10.15], "O4": [4.25, 8.07, 8.54], "O5": [6.57, 1.28, 1.33], "O6": [2.35, 3.66, 6.35], "O7": [2.44, 10.53, 4.53], "O8": [7.01, 5.62, 9.1], "O9": [0.89, 9.74, 0.11], "O10": [2.96, 9.18, 2.09], "O11": [5.14, 6.14, 7.32], "O12": [2.54, 11.28, 7.85], "O13": [1.26, 11.02, 2.43], "O14": [10.51, 5.24, 1.99], "O15": [5.25, 8.4, 5.93], "O16": [8.03, 5.24, 6.68], "O17": [10.33, 3.77, 10.89], "O18": [1.51, 1.32, -0.18], "O19": [10.34, 4.93, 7.31], "O20": [3.52, 6.74, 1.22], "O21": [10.3, 7.32, 6.8], "O22": [0.78, 2.41, 7.95], "O23": [7.03, 9.34, 4.1], "O24": [3.74, 6.77, 4.85], "O25": [6.07, 3.58, 7.82], "O26": [4.7, 3.18, 0.64], "O27": [0.74, 2.7, 3.22], "O28": [9.84, 6.08, 9.46], "O29": [2.83, 9.12, 6.83], "O30": [0.33, 7.08, 0.6], "O31": [8.21, 10.33, 1.95], "O32": [8.21, 3.77, 2.57], "O33": [4.35, 1.87, 6.59], "O34": [9.52, 1.55, 1.7], "O35": [2.28, 6.34, 6.64], "O36": [9.49, 0.78, 10.05], "O37": [1.32, 7.17, 3.48], "O38": [3.7, 0.89, 0.93], "O39": [1.83, 5.41, 9.43], "O40": [3.73, 10.24, 10.18], "O41": [3.15, 4.97, 3.31], "O42": [10.23, 10.97, 6.58], "O43": [1.46, 1.49, 5.5], "O44": [0.58, 9.13, 5.17], "O45": [6.75, 1.93, 5.93], "O46": [3.51, 2.12, 3.72], "O47": [2.32, 4.02, 0.86], "O48": [6.95, 8.31, 8.52], "O49": [8.75, 9.08, 10.48], "O50": [0.47, 4.95, 4.96], "O51": [6.54, 6.06, 4.81], "O52": [5.69, 9.83, 1.75], "O53": [7.14, 3.56, 0.11], "O54": [5.52, 7.39, 3.0], "O55": [8.14, 7.61, 2.1], "O56": [1.34, 7.93, 8.83], "O57": [5.59, 1.83, 9.49], "O58": [9.43, 2.62, 5.8], "O59": [5.1, 4.12, 5.14], "O60": [5.49, 11.17, 4.68], "O61": [5.88, 7.73, 0.26], "O62": [5.42, 10.62, 7.65], "O63": [3.34, 3.02, 9.01], "O64": [6.24, 2.22, 3.41], "O65": [7.73, 0.83, 7.91], "O66": [9.6, 9.26, 8.29], "O67": [8.37, 7.79, 5.57], "O68": [8.86, 3.25, 8.81], "O69": [8.22, 0.63, 4.18], "O70": [10.38, 9.05, 2.5], "O71": [9.11, 6.4, 3.88], "O72": [7.87, 10.01, 6.6], "Ti73": [10.1, 7.09, 2.41], "Ti74": [6.88, 0.27, 3.06], "Ti75": [0.61, 5.41, 10.81], "Ti76": [2.98, 2.71, 10.76], "Ti77": [8.49, 1.1, 5.98], "Ti78": [5.48, 0.38, 0.22], "Ti79": [4.95, 5.67, 3.89], "Ti80": [7.42, 7.51, 3.91], "Ti81": [9.43, 6.11, 5.74], "Ti82": [3.8, 7.49, 6.71], "Ti83": [4.58, 8.16, 1.65], "Ti84": [1.9, 1.37, 3.67], "Ti85": [1.07, 6.27, 8.04], "Ti86": [3.83, 9.94, 8.34], "Ti87": [7.85, 9.9, 8.75], "Ti88": [0.51, 3.39, 6.18], "Ti89": [2.47, 10.56, 0.81], "Ti90": [1.44, 9.22, 3.44], "Ti91": [6.04, 1.59, 7.64], "Ti92": [1.59, 10.61, 6.23], "Ti93": [5.01, 2.14, 4.78], "Ti94": [0.11, 8.61, 9.93], "Ti95": [6.15, 4.94, 6.49], "Ti96": [5.8, 7.1, 9.22], "Ti97": [2.7, 2.28, 7.46], "Ti98": [3.92, 4.97, 1.14], "Ti99": [9.79, -0.08, 1.13], "Ti100": [6.17, 9.84, 5.77], "Ti101": [9.58, 9.05, 6.4], "Ti102": [9.91, 3.35, 2.09], "Ti103": [5.78, 3.96, 9.72], "Ti104": [6.61, 3.27, 1.87], "Ti105": [2.11, 5.84, 4.5], "Ti106": [8.69, 4.97, 8.52], "Ti107": [7.34, 8.94, 0.95], "Ti108": [10.29, 2.3, 9.58], "Ti109": [1.81, 7.04, 10.34]}}, "gap_in_hse06_ev": 4.27, "gap_in_r2scan_ev": 3.01, "levels": [{"charges": "+4/+3", "above_valence_edge_in_hse06_ev": 3.69, "below_conduction_edge_in_hse06_ev": 0.58, "above_valence_edge_in_r2scan_ev": 3.15}, {"charges": "+3/+2", "above_valence_edge_in_hse06_ev": 3.35, "below_conduction_edge_in_hse06_ev": 0.92, "above_valence_edge_in_r2scan_ev": 2.39, "notes_on_hse06": ["Here a carrier lies mainly on the film's atoms beyond the defect's first neighbours at charge +2, in a trap that the film has anyway or that the defect made, or the defect has moved."]}, {"charges": "+2/+1", "above_valence_edge_in_hse06_ev": 3.52, "below_conduction_edge_in_hse06_ev": 0.75, "above_valence_edge_in_r2scan_ev": 2.8, "notes_on_hse06": ["Here a carrier lies mainly on the film's atoms beyond the defect's first neighbours at charge +2 and +1, in a trap that the film has anyway or that the defect made, or the defect has moved."]}, {"charges": "+1/0", "above_valence_edge_in_hse06_ev": 3.58, "below_conduction_edge_in_hse06_ev": 0.69, "above_valence_edge_in_r2scan_ev": 2.82, "notes_on_hse06": ["Here a carrier lies mainly on the film's atoms beyond the defect's first neighbours at charge +1 and 0, in a trap that the film has anyway or that the defect made, or the defect has moved."]}, {"charges": "+4/+2", "above_valence_edge_in_hse06_ev": 3.52, "below_conduction_edge_in_hse06_ev": 0.75, "above_valence_edge_in_r2scan_ev": 2.77, "notes_on_hse06": ["Here a carrier lies mainly on the film's atoms beyond the defect's first neighbours at charge +2, in a trap that the film has anyway or that the defect made, or the defect has moved."]}], "vertical_levels": [{"from_charge": "+3", "to_charge": "+4", "above_valence_edge_in_hse06_ev": 2.07, "below_conduction_edge_in_hse06_ev": 2.2}], "states_in_hse06": [{"charge": "+4", "unpaired_electrons": 0, "lowest_of_the_charges_tried_at_fermi_levels": "below 3.52 eV", "formation_energy_in_r2scan_ev": -13.61, "correction_included_in_hse06_ev": 1.47, "bonds_of_the_added_Ti": "O at 1.89, O at 1.89, O at 1.90, O at 1.91, O at 2.06, O at 2.07 Å", "Ti_atoms_that_moved_over_1.2_angstrom_and_may_have_moved_the_defect": 1, "other_minima": [{"uncorrected_energy_over_this_in_hse06_ev": 0.33, "unpaired_electrons": 0}], "unpaired_electrons_tried_in_either_method": [0], "starts": {"HSE06": 2, "r²SCAN": 8}, "largest_force_ev_per_angstrom": 0.024, "relaxed_positions_of_atoms_that_moved_over_0.15_angstrom": {"O3": [4.65, 5.55, 9.9], "O6": [2.13, 3.62, 6.45], "O11": [5.28, 6.25, 7.17], "O14": [10.93, 5.28, 2.23], "O15": [5.09, 8.49, 5.89], "O17": [10.28, 3.8, 11.08], "O18": [1.45, 1.32, -0.01], "O19": [10.32, 4.83, 7.13], "O20": [3.28, 6.75, 0.64], "O21": [10.49, 7.29, 6.81], "O22": [0.78, 2.13, 8.21], "O24": [3.32, 6.44, 4.92], "O27": [0.71, 2.79, 3.63], "O28": [9.93, 5.88, 9.36], "O29": [2.74, 8.96, 6.87], "O30": [-0.03, 6.95, 0.59], "O32": [8.3, 3.89, 2.61], "O34": [9.52, 1.58, 1.94], "O35": [2.65, 6.25, 7.55], "O36": [9.4, 0.8, 10.23], "O37": [1.3, 7.37, 3.24], "O38": [3.75, 0.83, 0.75], "O39": [1.81, 5.35, 9.57], "O40": [3.49, 10.07, 10.09], "O41": [3.23, 5.03, 2.89], "O50": [0.54, 5.06, 4.87], "O51": [6.41, 6.24, 4.67], "O52": [5.58, 9.76, 1.61], "O54": [4.91, 7.35, 2.85], "O56": [1.46, 7.78, 9.18], "O63": [3.27, 2.87, 8.99], "O70": [10.25, 9.15, 2.53], "Ti73": [9.95, 7.32, 2.36], "Ti75": [0.61, 5.32, 10.99], "Ti82": [3.75, 7.33, 6.48], "Ti83": [4.43, 8.23, 1.46], "Ti85": [0.86, 5.99, 7.99], "Ti88": [0.57, 3.24, 5.6], "Ti96": [6.02, 7.12, 9.14], "Ti97": [2.52, 2.2, 7.46], "Ti102": [9.91, 3.28, 2.27], "Ti105": [1.73, 5.71, 3.66], "Ti106": [8.71, 4.86, 8.39], "Ti109": [3.06, 6.8, 9.49]}}, {"charge": "+3", "unpaired_electrons": 1, "carriers": "on or beside the defect", "formation_energy_in_r2scan_ev": -10.46, "correction_included_in_hse06_ev": 1.09, "bonds_of_the_added_Ti": "O at 1.93, O at 1.93, O at 1.99, O at 1.99, O at 2.18 Å", "Ti_atoms_that_moved_over_1.2_angstrom_and_may_have_moved_the_defect": 1, "atoms_with_most_spin": [{"atom": "Ti109", "spin": 0.86}], "other_minima": [{"uncorrected_energy_over_this_in_hse06_ev": -0.22, "unpaired_electrons": 1, "carriers": "some trapped elsewhere in the film"}], "unpaired_electrons_tried_in_either_method": [1], "starts": {"HSE06": 2, "r²SCAN": 10}, "largest_force_ev_per_angstrom": 0.022, "relaxed_positions_of_atoms_that_moved_over_0.15_angstrom": {"O4": [4.22, 7.93, 8.59], "O6": [2.18, 3.63, 6.36], "O9": [0.74, 9.75, 0.24], "O14": [10.67, 5.29, 2.07], "O17": [10.34, 3.74, 11.05], "O18": [1.5, 1.27, -0.01], "O19": [10.37, 4.9, 7.14], "O20": [3.47, 6.82, 0.94], "O22": [0.81, 2.21, 8.21], "O24": [3.53, 6.51, 4.9], "O27": [0.7, 2.83, 3.65], "O28": [9.94, 5.81, 9.43], "O30": [0.14, 7.08, 0.54], "O34": [9.6, 1.6, 1.97], "O35": [2.42, 6.28, 7.11], "O36": [9.41, 0.82, 10.27], "O37": [1.36, 7.29, 3.27], "O38": [3.79, 0.7, 0.56], "O39": [1.92, 5.81, 9.66], "O40": [3.29, 9.69, 10.13], "O41": [3.23, 5.03, 2.94], "O49": [8.6, 9.04, 10.41], "O50": [0.54, 5.11, 4.85], "O54": [5.34, 7.39, 3.01], "O56": [1.22, 8.03, 8.91], "O57": [5.71, 1.93, 9.49], "Ti73": [10.01, 7.22, 2.36], "Ti78": [5.66, 0.51, 0.22], "Ti82": [3.83, 7.34, 6.69], "Ti85": [0.93, 6.17, 8.04], "Ti88": [0.55, 3.33, 5.63], "Ti94": [-0.08, 8.73, 9.98], "Ti96": [5.96, 7.04, 9.2], "Ti97": [2.5, 2.23, 7.45], "Ti99": [9.75, -0.03, 1.29], "Ti102": [9.95, 3.37, 2.25], "Ti105": [2.04, 5.83, 4.03], "Ti106": [8.76, 4.84, 8.39], "Ti109": [2.8, 7.58, 9.93]}}, {"charge": "+2", "unpaired_electrons": 2, "carriers": "some trapped elsewhere in the film", "lowest_of_the_charges_tried_at_fermi_levels": "above 3.52 eV and below 3.52 eV", "formation_energy_in_r2scan_ev": -8.07, "correction_included_in_hse06_ev": 0.83, "bonds_of_the_added_Ti": "O at 1.89, O at 1.89, O at 1.90, O at 1.94, O at 2.02, O at 2.04 Å", "Ti_atoms_that_moved_over_1.2_angstrom_and_may_have_moved_the_defect": 1, "atoms_with_most_spin": [{"atom": "Ti79", "spin": 0.68, "from_the_added_atom_angstrom": 5.5, "bonds": "O at 1.94, O at 1.97, O at 2.02, O at 2.03, O at 2.04, O at 2.05 Å"}, {"atom": "Ti92", "spin": 0.56, "from_the_added_atom_angstrom": 5.1, "bonds": "O at 1.95, O at 1.96, O at 1.99, O at 2.03, O at 2.04, O at 2.05 Å"}, {"atom": "Ti101", "spin": 0.27, "from_the_added_atom_angstrom": 5.5, "bonds": "O at 1.92, O at 1.93, O at 1.93, O at 1.96, O at 2.01, O at 2.06 Å"}], "other_minima": [{"uncorrected_energy_over_this_in_hse06_ev": 0.31, "unpaired_electrons": 0}, {"uncorrected_energy_over_this_in_hse06_ev": 0.33, "unpaired_electrons": 2}, {"uncorrected_energy_over_this_in_hse06_ev": 1.09, "unpaired_electrons": 0, "carriers": "on or beside the defect"}, {"uncorrected_energy_over_this_in_hse06_ev": 1.15, "unpaired_electrons": 0, "carriers": "on or beside the defect"}], "unpaired_electrons_tried_in_either_method": [0, 2], "starts": {"HSE06": 5, "r²SCAN": 14}, "largest_force_ev_per_angstrom": 0.034, "relaxed_positions_of_atoms_that_moved_over_0.15_angstrom": {"O3": [4.67, 5.55, 9.89], "O4": [4.29, 7.96, 8.65], "O6": [2.13, 3.61, 6.45], "O11": [5.32, 6.25, 7.19], "O14": [10.89, 5.27, 2.21], "O15": [5.12, 8.42, 5.84], "O17": [10.28, 3.8, 11.07], "O18": [1.46, 1.33, -0.02], "O19": [10.35, 4.85, 7.14], "O20": [3.31, 6.73, 0.65], "O21": [10.56, 7.3, 6.81], "O22": [0.76, 2.1, 8.2], "O24": [3.22, 6.48, 4.95], "O27": [0.69, 2.76, 3.63], "O28": [9.94, 5.89, 9.35], "O29": [2.79, 8.92, 6.88], "O30": [0.01, 6.96, 0.57], "O34": [9.53, 1.59, 1.9], "O35": [2.69, 6.21, 7.58], "O36": [9.41, 0.78, 10.2], "O37": [1.32, 7.37, 3.18], "O38": [3.75, 0.85, 0.75], "O39": [1.83, 5.35, 9.6], "O40": [3.56, 10.07, 10.12], "O41": [3.2, 5.01, 2.91], "O50": [0.54, 5.04, 4.86], "O51": [6.52, 6.2, 4.67], "O52": [5.61, 9.77, 1.61], "O54": [4.91, 7.39, 2.83], "O56": [1.49, 7.79, 9.17], "O63": [3.25, 2.87, 8.97], "O67": [8.47, 7.77, 5.69], "O70": [10.27, 9.15, 2.47], "O71": [9.23, 6.53, 3.89], "Ti73": [9.98, 7.31, 2.33], "Ti75": [0.62, 5.31, 11.01], "Ti79": [4.8, 5.73, 3.9], "Ti80": [7.56, 7.55, 4.03], "Ti82": [3.77, 7.34, 6.52], "Ti83": [4.45, 8.24, 1.44], "Ti85": [0.89, 6.01, 8.0], "Ti88": [0.56, 3.2, 5.57], "Ti91": [5.94, 1.7, 7.58], "Ti92": [1.57, 10.41, 6.24], "Ti95": [6.18, 4.99, 6.32], "Ti96": [6.05, 7.12, 9.13], "Ti97": [2.51, 2.18, 7.43], "Ti102": [9.92, 3.3, 2.26], "Ti105": [1.8, 5.76, 3.76], "Ti106": [8.72, 4.87, 8.39], "Ti109": [3.1, 6.76, 9.5]}}, {"charge": "+1", "unpaired_electrons": 1, "carriers": "some trapped elsewhere in the film", "lowest_of_the_charges_tried_at_fermi_levels": "above 3.52 eV and below 3.58 eV", "formation_energy_in_r2scan_ev": -5.27, "correction_included_in_hse06_ev": 0.5, "bonds_of_the_added_Ti": "O at 1.94, O at 1.97, O at 2.00, O at 2.07, O at 2.07, O at 2.08 Å", "Ti_atoms_that_moved_over_1.2_angstrom_and_may_have_moved_the_defect": 1, "atoms_with_most_spin": [{"atom": "Ti109", "spin": 0.79}, {"atom": "Ti79", "spin": -0.69, "from_the_added_atom_angstrom": 5.4, "bonds": "O at 1.93, O at 1.98, O at 2.02, O at 2.03, O at 2.04, O at 2.05 Å"}, {"atom": "Ti92", "spin": 0.57, "from_the_added_atom_angstrom": 5.2, "bonds": "O at 1.96, O at 1.96, O at 1.98, O at 2.03, O at 2.05, O at 2.05 Å"}, {"atom": "Ti101", "spin": 0.25, "from_the_added_atom_angstrom": 5.5, "bonds": "O at 1.92, O at 1.92, O at 1.93, O at 1.96, O at 2.01, O at 2.04 Å"}], "trapped_pairs": [{"what": "a pair of electrons", "mainly_on": [{"atom": "Ti79", "share": 0.59, "from_the_added_atom_angstrom": 5.4, "bonds": "O at 1.93, O at 1.98, O at 2.02, O at 2.03, O at 2.04, O at 2.05 Å"}]}], "other_minima": [{"uncorrected_energy_over_this_in_hse06_ev": 0.04, "unpaired_electrons": 3}], "unpaired_electrons_tried_in_either_method": [1, 3], "starts": {"HSE06": 4, "r²SCAN": 16}, "largest_force_ev_per_angstrom": 0.034, "relaxed_positions_of_atoms_that_moved_over_0.15_angstrom": {"O3": [4.77, 5.54, 9.96], "O6": [2.14, 3.6, 6.44], "O11": [5.31, 6.23, 7.2], "O14": [10.87, 5.28, 2.2], "O15": [5.13, 8.41, 5.82], "O17": [10.27, 3.79, 11.08], "O18": [1.49, 1.33, -0.02], "O19": [10.35, 4.87, 7.15], "O20": [3.38, 6.74, 0.73], "O21": [10.53, 7.32, 6.8], "O22": [0.78, 2.11, 8.2], "O24": [3.23, 6.48, 4.96], "O27": [0.7, 2.78, 3.64], "O28": [9.88, 5.89, 9.37], "O29": [2.79, 8.93, 6.88], "O30": [-0.01, 6.98, 0.57], "O34": [9.55, 1.59, 1.93], "O35": [2.66, 6.22, 7.58], "O36": [9.43, 0.8, 10.23], "O37": [1.33, 7.37, 3.19], "O38": [3.77, 0.84, 0.77], "O39": [1.76, 5.33, 9.61], "O40": [3.56, 10.07, 10.11], "O41": [3.21, 5.02, 2.93], "O50": [0.54, 5.05, 4.86], "O51": [6.53, 6.18, 4.68], "O54": [4.99, 7.41, 2.88], "O56": [1.38, 7.78, 9.12], "O63": [3.26, 2.88, 8.98], "O71": [9.22, 6.52, 3.89], "Ti73": [10.0, 7.31, 2.34], "Ti75": [0.56, 5.34, 10.98], "Ti79": [4.81, 5.74, 3.93], "Ti80": [7.54, 7.55, 4.02], "Ti82": [3.77, 7.35, 6.57], "Ti83": [4.47, 8.22, 1.48], "Ti85": [0.88, 6.05, 8.04], "Ti88": [0.56, 3.22, 5.59], "Ti92": [1.57, 10.42, 6.25], "Ti95": [6.19, 4.98, 6.33], "Ti96": [6.03, 7.11, 9.13], "Ti97": [2.52, 2.18, 7.45], "Ti102": [9.93, 3.33, 2.27], "Ti105": [1.83, 5.77, 3.79], "Ti106": [8.72, 4.85, 8.37], "Ti109": [3.13, 6.75, 9.53]}}, {"charge": "0", "unpaired_electrons": 2, "carriers": "some trapped elsewhere in the film", "lowest_of_the_charges_tried_at_fermi_levels": "above 3.58 eV", "formation_energy_in_r2scan_ev": -2.45, "bonds_of_the_added_Ti": "O at 1.95, O at 1.97, O at 1.99, O at 2.06, O at 2.07, O at 2.08 Å", "Ti_atoms_that_moved_over_1.2_angstrom_and_may_have_moved_the_defect": 1, "atoms_with_most_spin": [{"atom": "Ti109", "spin": 0.8}, {"atom": "Ti73", "spin": 0.77, "from_the_added_atom_angstrom": 5.1, "bonds": "O at 1.91, O at 1.96, O at 2.02, O at 2.03, O at 2.10, O at 2.21 Å"}, {"atom": "Ti79", "spin": -0.68, "from_the_added_atom_angstrom": 5.5, "bonds": "O at 1.93, O at 1.99, O at 2.00, O at 2.00, O at 2.06, O at 2.06 Å"}, {"atom": "Ti92", "spin": 0.59, "from_the_added_atom_angstrom": 5.2, "bonds": "O at 1.95, O at 1.96, O at 1.98, O at 2.03, O at 2.05, O at 2.05 Å"}], "trapped_pairs": [{"what": "a pair of electrons", "mainly_on": [{"atom": "Ti79", "share": 0.59, "from_the_added_atom_angstrom": 5.5, "bonds": "O at 1.93, O at 1.99, O at 2.00, O at 2.00, O at 2.06, O at 2.06 Å"}]}], "other_minima": [{"uncorrected_energy_over_this_in_hse06_ev": 0.0, "unpaired_electrons": 4}, {"uncorrected_energy_over_this_in_hse06_ev": 0.93, "unpaired_electrons": 0}], "unpaired_electrons_tried_in_either_method": [0, 2, 4], "starts": {"HSE06": 6, "r²SCAN": 26}, "largest_force_ev_per_angstrom": 0.03, "relaxed_positions_of_atoms_that_moved_over_0.15_angstrom": {"O3": [4.76, 5.53, 9.95], "O6": [2.14, 3.61, 6.44], "O11": [5.28, 6.23, 7.21], "O14": [10.93, 5.23, 2.21], "O17": [10.27, 3.78, 11.08], "O19": [10.34, 4.86, 7.15], "O20": [3.38, 6.73, 0.72], "O21": [10.53, 7.32, 6.79], "O22": [0.78, 2.13, 8.19], "O24": [3.23, 6.47, 4.96], "O27": [0.7, 2.78, 3.64], "O28": [9.87, 5.89, 9.36], "O29": [2.79, 8.93, 6.87], "O30": [0.08, 6.96, 0.54], "O34": [9.56, 1.57, 1.95], "O35": [2.66, 6.22, 7.57], "O36": [9.44, 0.8, 10.22], "O37": [1.38, 7.39, 3.22], "O38": [3.78, 0.85, 0.76], "O39": [1.75, 5.32, 9.59], "O40": [3.58, 10.08, 10.11], "O41": [3.21, 5.0, 2.92], "O50": [0.53, 5.05, 4.87], "O51": [6.48, 6.18, 4.71], "O52": [5.62, 9.78, 1.62], "O54": [4.97, 7.4, 2.88], "O55": [7.99, 7.67, 2.18], "O56": [1.39, 7.78, 9.09], "O63": [3.28, 2.89, 8.96], "O70": [10.32, 9.24, 2.48], "Ti73": [10.03, 7.25, 2.39], "Ti75": [0.58, 5.35, 10.96], "Ti79": [4.78, 5.73, 3.94], "Ti80": [7.51, 7.53, 4.03], "Ti82": [3.75, 7.34, 6.53], "Ti83": [4.47, 8.22, 1.48], "Ti85": [0.87, 6.06, 8.02], "Ti88": [0.56, 3.23, 5.6], "Ti92": [1.57, 10.42, 6.26], "Ti95": [6.16, 4.98, 6.33], "Ti96": [6.02, 7.11, 9.14], "Ti97": [2.51, 2.18, 7.44], "Ti102": [9.93, 3.3, 2.26], "Ti105": [1.75, 5.73, 3.7], "Ti106": [8.72, 4.85, 8.37], "Ti109": [3.12, 6.74, 9.52]}}]}